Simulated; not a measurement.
{"formula": "PdPb2", "space_group": "I4/mcm", "property": "relaxed structure and ground state", "method": {"name": "LAK", "program": "VASP 6.6.1", "in_general": "The crystal is relaxed with density functional theory in VASP, a plane-wave PAW code, using LAK, a meta-GGA functional, with spin. DFT starts from a learned potential's guess (PET-MAD or PET-OMat) where that lies near the starting structure, and from the starting structure too where the guess goes far. A few collinear magnetic orders are tried wherever a moment survives, and the relaxation keeps the starting symmetry unless such an order lowers it. All this is at 0 K, for perfectly ordered crystals, without zero-point energy, spin–orbit coupling, a Hubbard U or long-range dispersion forces. VASP gives the energies, forces and stresses, and our own optimiser moves the atoms and the cell, with the stress corrected for the finite cutoff."}, "structure": {"cell": {"a": 7.193, "c": 6.153}, "sites": [["Pd", "4a", 0, 0, 0.25], ["Pb", "8h", 0.1646, 0.6646, 0]], "relaxed_in": "LAK", "starting_structure": "a measured one from the Crystallography Open Database", "before_relaxation": {"space_group": "I4/mcm", "cell": {"a": 6.865, "c": 5.844}, "sites": [["Pd", "4a", 0, 0, 0.25], ["Pb", "8h", 0.1636, 0.6636, 0]]}}, "values": {"volume_Å3_per_atom": 26.53, "density_g_per_cm3": 10.87, "formation_energy_eV_per_atom": -0.15, "band_gap_eV": 0.0, "magnetic_order": "none"}, "measured": ["Measured at an unlisted temperature: a = 6.865 Å and c = 5.844 Å (Havinga et al., Journal of the Less-Common Metals 27, 169, 1972; COD 1524520). The relaxed volume is 15.6% larger. In the measured cell, the relaxed fractional coordinates put every atom within 0.01 Å of its measured place."], "notes_on_the_results": {"notes": ["Relaxed PdPb₂: space group I4/mcm, 6 atoms in the primitive cell, 26.53 Å³ per atom, 10.87 g/cm³", "Neighbours: Pd has 2 Pd at 3.08 Å and 8 Pb at 3.10 Å. Pb has 4 Pd at 3.10 Å and 11 Pb at 3.35 to 3.88 Å.", "Formation energy: −0.150 eV per atom, from fcc Pd (space group Fm-3m, ferromagnetic in LAK, unlike the real metal) and fcc Pb (space group Fm-3m).", "Magnetism: no moments. No lower state came from starting with parallel spins. The first, coarse run had moments, which died in the relaxation.", "Band gap (LAK): none, so it is a metal. The density of states at the Fermi level, averaged over about 0.1 eV, is 0.59 per eV per atom."]}, "run_times": {"this_calculation": ["VASP, LAK single point, 4 runs (6 atoms): from 96 s (32 k-points, spin-polarised, light settings) to 4.6 min (192 k-points, spin-polarised, light settings) on 4 vCPUs (Intel Xeon), summing to 12 min.", "The learned potential PET-OMat, finite-difference Hessian to precondition DFT's relaxation, 2 runs (6 atoms): 8 to 11 s each on 4 vCPUs (Intel Xeon).", "VASP, LAK relaxation, 2 runs (6 atoms, 144 k-points, spin-polarised, 6 steps): 14 to 16 min each on 16 vCPUs.", "VASP, LAK single point with band energies (6 atoms, 7×7×7 k-mesh, bands at 95 k-points): 5.1 min on 16 vCPUs (AMD EPYC).", "Together these used 10 vCPU-hours."]}}